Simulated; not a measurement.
{"formula": "Ba3GeO5", "space_group": "R3m", "property": "Bader charges", "method": {"name": "r²SCAN, with Bader's analysis of the density", "program": "our DFT code", "known_error": "In our tests on over 100 crystals, our DFT code's and VASP's mean charges of an element differed by 0.01 e in the median, and by about 0.3 e at most, in perchlorates, where our DFT code's match a calculation with all the electrons."}, "notes": ["Sites are numbered by element in the order of the structure's list, and are given only where an element's atoms differ by 0.05 e or more.", "A Bader charge is not an oxidation state: in a salt it's usually smaller, and in an alloy it also counts how the atoms share the space.", "Our own script averages the atoms' charges, and gives any maximum of the density on a bond between two like atoms of a non-metal or metalloid to those atoms.", "The remaining notes are on the crystal's structure and ground state.", "The gap in r²SCAN is typically 20 to 30% too narrow, by our tests."], "structure": {"cell": {"a": 7.97, "c": 28.651}, "sites": [["Ba", "9b", 0.1569, 0.8431, 0], ["Ba", "9b", 0.1709, 0.8291, 0.7739], ["Ba", "9b", 0.1718, 0.8282, 0.5516], ["Ge", "3a", 0, 0, 0.226], ["Ge", "3a", 0, 0, 0.443], ["Ge", "3a", 0, 0, 0.6618], ["O", "3a", 0, 0, 0.0584], ["O", "3a", 0, 0, 0.288], ["O", "3a", 0, 0, 0.5042], ["O", "3a", 0, 0, 0.6004], ["O", "3a", 0, 0, 0.8185], ["O", "3a", 0, 0, 0.9421], ["O", "9b", 0.1208, 0.8792, 0.6819], ["O", "9b", 0.2122, 0.7878, 0.0898], ["O", "9b", 0.2125, 0.7875, 0.872]], "relaxed_in": "r²SCAN", "starting_structure": "a calculated one from the Materials Project"}, "values": {"mean_charges_e": {"Ba": 1.56, "Ge": 2.38, "O": -1.41}, "charges_of_unlike_sites_e": {"O1": -1.45, "O2": -1.42, "O3": -1.4, "O4": -1.4, "O5": -1.48, "O6": -1.47, "O7": -1.4, "O8": -1.4, "O9": -1.4}, "mean_basin_volumes_Å3": {"Ba": 26.0, "Ge": 8.6, "O": 17.7}}, "ground_state": {"method": "r²SCAN", "program": "our DFT code", "energy_above_hull_meV_per_atom": 60, "magnetic_order": "none"}, "notes_on_the_results": {"notes": ["The remaining notes are on the crystal's structure and ground state.", "The crystal lies 60 meV per atom above another structure of this formula, one from the Materials Project in space group P4/ncc."]}, "run_times": {"this_property": ["Our DFT code, r²SCAN single point with Bader charges (27 atoms, 108 k-points): 18 s on 16 vCPUs (AMD EPYC)."]}}